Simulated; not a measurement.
{"formula": "CrVO4", "space_group": "Imma", "property": "Bader charges", "method": {"name": "r²SCAN+U (U = 1 eV on Cr and 1 eV on V), with Bader's analysis of the density", "program": "our DFT code", "known_error": "In our tests on over 100 crystals, our DFT code's and VASP's mean charges of an element differed by 0.01 e in the median, and by about 0.3 e at most, in perchlorates, where our DFT code's match a calculation with all the electrons."}, "notes": ["Sites are numbered by element in the order of the structure's list, and are given only where an element's atoms differ by 0.05 e or more.", "A Bader charge is not an oxidation state: in a salt it's usually smaller, and in an alloy it also counts how the atoms share the space.", "Our own script averages the atoms' charges, and gives any maximum of the density on a bond between two like atoms of a non-metal or metalloid to those atoms.", "The remaining notes are on the crystal's structure and ground state.", "In our tests on oxides, the gap in r²SCAN with a U missed measured ones by 0.5 eV on average, and was about as often too wide as too narrow.", "r²SCAN+U can choose the wrong magnetic order, or give one to a crystal that really has none."], "caution": "The crystal's structure or ground state is in some doubt; see the notes after the results.", "structure": {"cell": {"a": 6.103, "b": 5.983, "c": 6.648}, "sites": [["Cr", "4a", 0, 0, 0], ["V", "4e", 0, 0.25, 0.4523], ["O", "8h", 0, 0.0253, 0.299], ["O", "8i", 0.2088, 0.25, 0.9813]], "relaxed_in": "r²SCAN+U (U = 1 eV on Cr and 1 eV on V)", "starting_structure": "a calculated one from the Materials Project"}, "values": {"mean_charges_e": {"Cr": 1.95, "V": 2.34, "O": -1.07}, "charges_of_unlike_sites_e": {"O1": -1.01, "O2": -1.13}, "mean_basin_volumes_Å3": {"Cr": 7.6, "V": 6.6, "O": 11.6}}, "ground_state": {"method": "r²SCAN+U", "program": "our DFT code", "energy_above_hull_meV_per_atom": 41, "magnetic_order": "antiferromagnetic"}, "notes_on_the_results": {"notes": ["The remaining notes are on the crystal's structure and ground state.", "The crystal's relaxation moved far from the starting structure.", "The crystal lies 41 meV per atom above another structure of this formula, a measured one (COD 1537316) in space group Cmcm."]}, "run_times": {"this_property": ["Our DFT code, r²SCAN+U single point with Bader charges (24 atoms, 144 k-points, spin-polarised): 44 s on 16 vCPUs (Intel Xeon)."]}}